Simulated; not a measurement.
{"formula": "Sc4SnGeC", "space_group": "Cmcm", "property": "Bader charges", "method": {"name": "r²SCAN, with Bader's analysis of the density", "program": "our DFT code", "known_error": "In our tests on over 100 crystals, our DFT code's and VASP's mean charges of an element differed by 0.01 e in the median, and by about 0.3 e at most, in perchlorates, where our DFT code's match a calculation with all the electrons."}, "notes": ["A Bader charge is not an oxidation state: in a salt it's usually smaller, and in an alloy it also counts how the atoms share the space.", "Our own script averages the atoms' charges, and gives any maximum of the density on a bond between two like atoms of a non-metal or metalloid to those atoms.", "Electrons between the atoms, as in an electride, count as an atom's unless the density has a maximum there.", "The values leave out spin–orbit coupling."], "values": {"mean_charges_e": {"Sc": 1.58, "Sn": -2.02, "Ge": -2.07, "C": -2.24}, "mean_basin_volumes_Å3": {"Sc": 11.8, "Sn": 40.4, "Ge": 37.0, "C": 16.1}}, "structure": {"cell": {"a": 6.208, "b": 14.576, "c": 6.214}, "sites": [["Sc", "4c", 0, 0.087, 0.25], ["Sc", "4c", 0, 0.4052, 0.25], ["Sc", "8d", 0.25, 0.25, 0], ["Sn", "4c", 0, 0.6054, 0.25], ["Ge", "4c", 0, 0.8876, 0.25], ["C", "4c", 0, 0.2477, 0.25]], "relaxed_in": "r²SCAN", "starting_structure": "a calculated one from the Alexandria database"}, "ground_state": {"method": "r²SCAN", "program": "our DFT code", "energy_above_hull_meV_per_atom": 40, "magnetic_order": "none"}, "run_times": {"this_property": ["Our DFT code, r²SCAN single point with Bader charges (14 atoms, 320 k-points): 15 s on 16 vCPUs (AMD EPYC)."]}}